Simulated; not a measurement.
{"formula": "Ag2SiSe3", "space_group": "P2_1/c", "property": "Seebeck coefficient against doping and temperature", "of": {"carriers": "electrons"}, "method": {"name": "Boltzmann equation at a constant relaxation time, on HSE06's bands with spin–orbit coupling, as our own script fitted them to its levels and r²SCAN's", "program": "The DFT code and BoltzTraP2 26.3.1", "known_error": "In our only tests with gaps over 1 eV in r²SCAN, on three oxides and TiCoSb, whose gaps reach 2.2 eV, it fell short of all 14 measured coefficients, typically by a third. Our checks add no k-points between the lines that a note describes, so a value can occasionally be off by several times what they show, above all where many bands cross near an edge, as in a supercell."}, "notes": ["Each mass is that of one parabolic band with as many electrons and the same conductivity or Seebeck coefficient.", "The values without an axis are for grains of all orientations side by side. In so low a symmetry the axes are the conductivity's principal ones, which are found anew at each doping and temperature.", "While one sign of carrier conducts, the coefficient depends on how the relaxation time changes with energy, and not on its length. The second set of values has scattering in proportion to the density of states, which in doped crystals missed measurements by more, nearly always falling short, and sometimes had the wrong sign.", "Doping only moves the Fermi level in the static crystal's bands, which is crude at 10²¹ per cm³. Phonon drag and polarons are left out, and whether the crystal can be so doped or so heated isn't calculated.", "The remaining notes are on the crystal's structure and ground state.", "r²SCAN puts Cu's and Ag's filled d levels too high, so such a compound's gap is typically 0.6 to 1.1 eV too narrow, and can close."], "caution": "Some of these results are doubtful; see the notes after them.", "values": {"net_doping_per_cm3": [1e+18, 1e+19, 1e+20, 1e+21], "seebeck_coefficient_microvolt_per_K": {"300 K": [-275, -108, -28, null], "600 K": [-366, -180, -58, null], "900 K": [-423, -232, -93, null]}, "seebeck_coefficient_with_scattering_by_density_of_states_microvolt_per_K": {"300 K": [-228, -71, -6, null], "600 K": [-312, -130, -13, null], "900 K": [-362, -173, -25, null]}, "seebeck_coefficient_by_axis_microvolt_per_K": {"best conducting": {"300 K": [-276, -109, -31, null], "600 K": [-368, -182, -63, null], "900 K": [-427, -237, -99, null]}, "second": {"300 K": [-274, -108, -27, null], "600 K": [-365, -179, -56, null], "900 K": [-422, -231, -92, null]}, "third": {"300 K": [-274, -107, -25, null], "600 K": [-364, -178, -53, null], "900 K": [-420, -229, -88, null]}}, "conductivity_over_relaxation_time_1e18_per_ohm_m_s": {"300 K": [0.15, 1.4, 11, null], "600 K": [0.14, 1.3, 10, null], "900 K": [0.13, 1.2, 9.6, null]}, "conductivity_over_relaxation_time_by_axis_1e18_per_ohm_m_s": {"best conducting": {"300 K": [0.17, 1.6, 13, null], "600 K": [0.16, 1.5, 12, null], "900 K": [0.15, 1.4, 12, null]}, "second": {"300 K": [0.14, 1.3, 9.9, null], "600 K": [0.13, 1.3, 9.6, null], "900 K": [0.12, 1.2, 8.9, null]}, "third": {"300 K": [0.14, 1.3, 9.4, null], "600 K": [0.13, 1.2, 9.0, null], "900 K": [0.12, 1.1, 8.4, null]}}, "undoped_seebeck_coefficient_microvolt_per_K": {"900 K": -804}, "undoped_seebeck_coefficient_with_scattering_by_density_of_states_microvolt_per_K": {"900 K": -904}, "undoped_seebeck_coefficient_by_axis_microvolt_per_K": {"best conducting": {"900 K": -815}, "second": {"900 K": -756}, "third": {"900 K": -840}}, "undoped_conductivity_over_relaxation_time_1e18_per_ohm_m_s": {"900 K": 0.00025}, "undoped_conductivity_over_relaxation_time_by_axis_1e18_per_ohm_m_s": {"best conducting": {"900 K": 0.00028}, "second": {"900 K": 0.00023}, "third": {"900 K": 0.00023}}, "undoped_carriers_of_each_sign_per_cm3": {"900 K": 1800000000000000.0}, "fermi_level_above_the_conduction_band_bottom_eV": {"300 K": [-0.01, 0.08, 0.36, null], "600 K": [-0.09, 0.06, 0.35, null], "900 K": [-0.19, 0.01, 0.32, null]}, "conductivity_mass_in_electron_masses": {"300 K": [0.19, 0.2, 0.27, null], "600 K": [0.2, 0.21, 0.27, null], "900 K": [0.22, 0.23, 0.29, null]}, "seebeck_mass_in_electron_masses": {"300 K": [0.18, 0.18, 0.2, null], "600 K": [0.18, 0.19, 0.21, null], "900 K": [0.19, 0.2, 0.24, null]}, "highest_power_factor_over_relaxation_time_1e10_W_per_m_K2_s": {"300 K": 1.7, "600 K": 4.6, "900 K": 11}, "doping_at_that_power_factor_per_cm3": {"300 K": 7e+18, "600 K": 2e+19, "900 K": 3e+20}, "seebeck_coefficient_at_that_power_factor_microvolt_per_K": {"300 K": -134, "600 K": -138, "900 K": -79}, "with_a_coefficient_of_at_least_100_microvolt_per_K": {"highest_power_factor_over_relaxation_time_1e10_W_per_m_K2_s": {"900 K": 8.4}, "doping_at_that_power_factor_per_cm3": {"900 K": 5e+19}, "seebeck_coefficient_at_that_power_factor_microvolt_per_K": {"900 K": -128}}, "gap_of_these_bands_eV": 1.68}, "structure": {"cell": {"a": 6.865, "b": 6.967, "c": 13.838, "beta": 117.86}, "sites": [["Ag", "4e", 0.013, 0.1344, 0.3654], ["Ag", "4e", 0.266, 0.5412, 0.7605], ["Si", "4e", 0.341, 0.6551, 0.4993], ["Se", "4e", 0.0387, 0.7473, 0.8476], ["Se", "4e", 0.3448, 0.1772, 0.0239], ["Se", "4e", 0.3874, 0.6964, 0.1523]], "relaxed_in": "r²SCAN", "starting_structure": "a guess, made by putting other elements into another crystal's structure, and relaxing or resizing it with learned potentials"}, "ground_state": {"method": "r²SCAN", "program": "dft", "energy_above_hull_meV_per_atom": 18, "magnetic_order": "none"}, "notes_on_the_results": {"notes": ["The bands are r²SCAN's, corrected by a fit to HSE06's own levels at 35 k-points. Near the edges the fit misses a point that is left out of it by about 3 meV, on average.", "The bands have a gap of 1.68 eV, against a gap of 1.13 eV in r²SCAN with spin–orbit coupling.", "The sums count the calculated bands' states within 1.2 eV of the band edges, with BoltzTraP2's limit on the Fermi function's argument (fd._FD_XMAX) set to 60. For the second set, our script finds the mean squared velocity at each energy in bins of 0.005 meV, on up to eight randomly shifted k-meshes.", "BoltzTraP2 interpolated the bands from 937 k-points that symmetry leaves distinct, and misses further points near the edges by about 2 meV. The crystal's lattice planes lie up to 12.2 Å apart, so each k-point near a band edge was put on a line of 16 across the zone, at right angles to those planes. As a check, the sums were repeated with lines of half as many, and with a Fourier series that is smoother from one line to the next, each time with other random shifts. That changes the given tables of Seebeck coefficients and conductivities by 5% or less, with a coefficient's size taken as at least 86 μV/K and at most 500.", "The undoped values hang on the gap, and the coefficient above all on the assumption that electrons and holes have the same relaxation time. At 900 K they hold only for a perfect crystal, since a real one's defects can outnumber so few carriers. At 300 and 600 K so few carriers cross the gap that they aren't given.", "A null Seebeck coefficient at one doping is where the Fermi level would lie over 0.5 eV beyond the gap, which wasn't calculated.", "The highest power factor is sought among the dopings of 10¹⁷ to 10²¹ per cm³ that give the coefficient the carriers' own sign, and leave the Fermi level within 0.5 eV of the gap. At 900 K it is still rising at one of those limits. At 900 K its coefficient is under 100 μV/K in size, so the carriers' own conduction of heat would leave a poor thermoelectric.", "The remaining notes are on the crystal's structure and ground state.", "An estimate puts this formula's other structure higher. It rests on a stored DFT result in the DFT code's r²SCAN+rVV10, shifted by a fit to the scale of the DFT code's r²SCAN. Only the shift depends on a structure that a learned potential relaxed."]}, "run_times": {"this_property": ["r²SCAN+SOC single point with band energies, 10 runs (24 atoms, 18 k-points): from 23 s (bands at 5 k-points) to 2.3 min (bands at 26 k-points) on 16 vCPUs, summing to 14 min.", "Gaussian-process model of a hybrid's correction to the bands, 3 runs: 2 s each on 4 vCPUs (AMD EPYC), summing to 6 s.", "HSE06+SOC single point with band energies, 5 runs (24 atoms, 8 k-points, bands at 6 k-points, light settings): 4.6 to 7.5 min each on 32 vCPUs (Intel Xeon), summing to 27 min.", "r²SCAN+SOC single point with band energies, 17 runs (24 atoms, 18 k-points): from 82 s (bands at 46 k-points) to 6.4 min (bands at 45 k-points) on 16 vCPUs (Intel Xeon), summing to 60 min.", "BoltzTraP2, band interpolation and Boltzmann transport, 3 runs (24 atoms, 12 bands): from 21 s to 36 s (both of those: 937 irreducible k-points) on 4 vCPUs (AMD EPYC), summing to 81 s.", "Together these used 34 vCPU-hours."]}}